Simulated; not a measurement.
{"formula": "La4Sn2I3", "space_group": "P-3m1", "property": "relaxed structure and formation energy", "method": {"name": "r²SCAN+rVV10", "program": "dft", "known_error": "On layered crystals in our tests, it missed measured formation enthalpies by 0.08 eV per atom and volumes by 1.9% on average. Its competing phases and elements may have used any of our builds. Put on one zero, their energies agreed within 0.13 meV per atom in nine of ten, but about one magnetic run in fifty ended in another state."}, "notes": ["The values with spin–orbit coupling rest on a further run, with no atom moved. All the others leave it out.", "The hull is built from a list of measured and predicted phases of these elements, in the same method. Most of those were relaxed by a learned potential and then loosely by DFT, which in a few left the potential's cell as it was.", "The states at the Fermi level are averaged over about 0.1 eV.", "A label such as La1 counts that element's sites, in the structure's order.", "Our list of phases has no other structure of this formula, so none was compared."], "values": {"formation_energy_eV_per_atom": -1.317, "energy_above_hull_meV_per_atom": 15, "cohesive_energy_eV_per_atom": 4.45, "band_gap_eV": 0.0, "states_at_fermi_level_per_eV_per_atom": 0.33, "unenhanced_sommerfeld_coefficient_mJ_per_K2_per_mol_of_atoms": 0.78, "density_g_per_cm3": 5.7, "volume_Å3_per_atom": 37.99, "magnetic_order": "none", "formation_energy_with_spin_orbit_eV_per_atom": -1.312, "band_gap_with_spin_orbit_eV": 0.0, "states_at_fermi_level_with_spin_orbit_per_eV_per_atom": 0.33, "dimensions_of_bonding": 2, "is_polar": false, "nearest_neighbours_Å": {"La–Sn": 3.18, "La–I": 3.32}, "neighbours": {"La1": "3 Sn at 3.22 Å and 3 I at 3.32 Å", "La2": "3 Sn at 3.18 Å and 3 I at 3.38 Å", "Sn": "6 La (3 at 3.18 and 3 at 3.22 Å) [octahedron, angles 87 to 94°]", "I1": "6 La at 3.38 Å [ILa₆ octahedron, angles 87 to 93°]", "I2": "3 La at 3.32 Å [ILa₃ trigonal pyramid]"}, "lowest_mixture_of_other_formulas": [{"formula": "La6Sn3I5", "space_group": "C2/m", "share_of_atoms": 0.667, "formation_energy_eV_per_atom": -1.368, "structure_is_by_analogy": true}, {"formula": "La3SnI3", "space_group": "I4_132", "share_of_atoms": 0.222, "formation_energy_eV_per_atom": -1.424, "structure_is_by_analogy": true}, {"formula": "La4Sn3", "space_group": "I-43d", "share_of_atoms": 0.111, "formation_energy_eV_per_atom": -0.941, "structure_is_by_analogy": true}], "energy_above_that_mixture_meV_per_atom": 15}, "structure": {"cell": {"a": 4.641, "c": 18.329}, "sites": [["La", "2c", 0, 0, 0.3032], ["La", "2d", "1/3", "2/3", 0.1124], ["Sn", "2d", "1/3", "2/3", 0.7944], ["I", "1a", 0, 0, 0], ["I", "2d", "1/3", "2/3", 0.4102]], "relaxed_in": "r²SCAN+rVV10", "before_relaxation": {"source": "a calculated one from the Alexandria database", "space_group": "P-3m1", "cell": {"a": 4.662, "c": 18.918}, "sites": [["La", "2c", 0, 0, 0.2947], ["La", "2d", "1/3", "2/3", 0.1092], ["Sn", "2d", "1/3", "2/3", 0.8002], ["I", "1a", 0, 0, 0], ["I", "2d", "1/3", "2/3", 0.3982]]}}, "notes_on_the_results": {"notes": ["DFT reaches this structure both by itself and after a learned potential has taken the relaxation's first steps. No distortion of lower symmetry was looked for, except any that an order of spins or orbitals brings, so the crystal may be unstable against one.", "Through its 3 I, La1 shares corners with 6 La (La–I–La 89°). Through its 3 I, La2 shares edges with 3 La, and corners with 9 La (La–I–La 87 to 180°). That count leaves out Sn.", "The strongest bonds, judged by their lengths, form layers, and the shortest contact between those is I–I at 4.24 Å.", "The formation energy is relative to double hcp La, grey Sn and solid I₂.", "No lower state came from starting with parallel spins."]}, "run_times": {"relaxation_and_ground_state": ["The learned potential PET-MAD, first guess at the structure, which DFT may not use (9 atoms): 13 s on 4 vCPUs (Intel Xeon).", "r²SCAN+rVV10 single point, 5 runs (9 atoms): from 15 s (144 k-points, light settings) to 30 s (144 k-points, spin-polarised, light settings) on 4 vCPUs, summing to 2.0 min.", "r²SCAN+rVV10 relaxation, 3 runs (9 atoms): from 25 s (72 k-points, 5 steps) to 40 s (324 k-points, 5 steps) on 4 vCPUs (Intel Xeon), summing to 93 s.", "r²SCAN+rVV10 single point with band energies (9 atoms, 225 k-points, bands at 95 k-points): 23 s on 4 vCPUs (AMD EPYC 9R45).", "r²SCAN+rVV10 single point with density of states (9 atoms, 98 k-points, 784-point k-mesh for the density of states): 26 s on 4 vCPUs (Intel Xeon 6975P-C).", "r²SCAN+rVV10+SOC single point with density of states (9 atoms, 98 k-points, 784-point k-mesh for the density of states): 4 s on one H100 GPU.", "Together these used 18 vCPU-minutes and 4 s of an H100."]}}